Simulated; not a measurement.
{"formula": "RuPdAl2", "space_group": "P4/mmm", "property": "relaxed structure and formation energy", "method": {"name": "r²SCAN", "program": "dft", "known_error": "On alloys and other crystals with few anions or none in our tests, it missed measured formation enthalpies by 0.05 eV per atom and volumes by 1.5% on average. Its competing phases and elements may have used one too. Put on one zero, their energies agreed within 0.13 meV per atom in nine of ten, but about one magnetic run in fifty ended in another state."}, "notes": ["A learned potential took the relaxation's first steps, and DFT finished it. No distortion of lower symmetry was looked for, except any that an order of spins or orbitals brings, so the crystal may be unstable against one.", "The hull is built from a list of measured and predicted phases of these elements, in the same method. Most of those were relaxed by a learned potential and then loosely by DFT, which in a few left the potential's cell as it was.", "In our tests the cohesive energies of 22 transition metals missed by 0.4 eV per atom on average, and a compound carries its elements' errors in proportion.", "The states at the Fermi level are averaged over about 0.1 eV.", "The formation energy is relative to hcp Ru, fcc Pd (ferromagnetic in r²SCAN, unlike the real metal; the moments lower that metal by about 10 meV per Pd atom) and fcc Al."], "structure": {"cell": {"a": 3.036, "c": 5.927}, "sites": [["Ru", "1a", 0, 0, 0], ["Pd", "1b", 0, 0, 0.5], ["Al", "2h", 0.5, 0.5, 0.2329]], "relaxed_in": "r²SCAN", "before_relaxation": {"source": "a calculated one from the Alexandria database", "space_group": "P4/mmm", "cell": {"a": 3.057, "c": 5.977}, "sites": [["Ru", "1a", 0, 0, 0], ["Pd", "1b", 0, 0, 0.5], ["Al", "2h", 0.5, 0.5, 0.2335]]}}, "values": {"formation_energy_eV_per_atom": -0.903, "energy_above_hull_meV_per_atom": 0, "cohesive_energy_eV_per_atom": 5.3, "band_gap_eV": 0.0, "states_at_fermi_level_per_eV_per_atom": 0.19, "unenhanced_sommerfeld_coefficient_mJ_per_K2_per_mol_of_atoms": 0.46, "density_g_per_cm3": 7.95, "volume_Å3_per_atom": 13.66, "magnetic_order": "none", "dimensions_of_bonding": 3, "is_polar": false, "nearest_neighbours_Å": {"Ru–Al": 2.55, "Pd–Al": 2.67}, "neighbours": {"Ru": "8 Al at 2.55 Å, 2 Pd at 2.96 Å and 4 Ru at 3.04 Å", "Pd": "8 Al at 2.67 Å, 2 Ru at 2.96 Å and 4 Pd at 3.04 Å", "Al": "4 Ru at 2.55 Å, 4 Pd at 2.67 Å and 5 Al (1 at 2.76 and 4 at 3.04 Å)"}, "lowest_mixture_of_other_formulas": [{"formula": "Ru2PdAl3", "space_group": "Cmmm", "share_of_atoms": 0.75, "formation_energy_eV_per_atom": -0.881, "structure_is_by_analogy": true}, {"formula": "PdAl", "space_group": "P2_13", "share_of_atoms": 0.25, "formation_energy_eV_per_atom": -0.926, "structure_is_from": "the Materials Project"}], "energy_above_that_mixture_meV_per_atom": -11}, "notes_on_the_results": {"notes": ["Another structure of this formula, one from Alexandria in space group P4/mmm too, lies 5 meV per atom above the crystal, which counts as a tie, and has nearly the same volume.", "The relaxed crystal is itself among the listed phases, one from Alexandria.", "No lower state came from starting with parallel spins."]}, "run_times": {"relaxation_and_ground_state": ["The learned potential PET-MAD, first guess at the structure, which DFT may not use (4 atoms): 13 s on 4 vCPUs (Intel Xeon).", "r²SCAN single point, 4 runs (4 atoms): from 6 s (576 k-points, light settings) to 9 s (576 k-points, spin-polarised, light settings) on 4 vCPUs (AMD EPYC), summing to 31 s.", "r²SCAN relaxation (4 atoms, 648 k-points, 6 steps): 10 s on 4 vCPUs (AMD EPYC).", "r²SCAN relaxation (4 atoms, 3,872 k-points, 5 steps): 11 s on 16 vCPUs (AMD EPYC).", "r²SCAN single point with band energies (4 atoms, 810 k-points, bands at 342 k-points): 11 s on 4 vCPUs (AMD EPYC).", "Together these used 7.3 vCPU-minutes."]}}